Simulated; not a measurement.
{"formula": "Mn3Pa2O8", "space_group": "C2/m", "property": "magnetic ordering temperature, exchange couplings and magnons", "method": {"name": "r²SCAN linear response, with a classical Monte Carlo", "program": "The DFT code and UppASD 6.0.2"}, "notes": ["The spins are turned slightly, with all the electrons free to relax, and the energy is mapped on E = −Σ J e·e over pairs of unit vectors, so a positive J favours parallel spins.", "The response leaves out the U with which the crystal was relaxed.", "The Curie–Weiss temperature is much rougher than an ordering temperature, and can have the wrong sign where couplings compete.", "A coupling's neighbours are the number of such pairs that an atom of its first site has, on average.", "With the same couplings, quantum spins S would have mean-field and Curie–Weiss temperatures (S + 1)/S times as large as these classical ones.", "An element's sites are numbered as they come in the structure.", "The values leave out spin–orbit coupling.", "The remaining notes are on the crystal's structure and ground state.", "Few compounds of Pa have been made, so a missing competing phase is likelier than usual.", "In our tests on oxides of divalent Mn or Ni, the gap in r²SCAN with a U was mostly too narrow, by up to 1.8 eV.", "r²SCAN+U can choose the wrong magnetic order, or give one to a crystal that really has none."], "caution": "Some of these results are doubtful; see the notes after them.", "values": {"neel_temperature_K": 46, "mean_field_temperature_K": 165, "curie_weiss_temperature_K": -184, "model_keeps_the_order": true, "magnon_bandwidth_meV": 16, "fastest_magnon_speed_km_per_s": 4.9, "mean_spins_with_what_they_induce_μB": {"Mn1": 4.98, "Mn2": 4.97}, "chief_couplings": [{"pair": "Mn2–Mn2", "distance_Å": 2.91, "neighbours": 1, "spins": "opposed", "J_meV": -30.1}, {"pair": "Mn2–Mn2", "distance_Å": 3.33, "neighbours": 1, "spins": "parallel", "J_meV": -1.4}, {"pair": "Mn1–Mn2", "distance_Å": 3.1, "neighbours": 4, "spins": "opposed", "J_meV": -9.0}, {"pair": "Mn1–Mn2", "distance_Å": 5.27, "neighbours": 4, "spins": "parallel", "J_meV": -0.24}, {"pair": "Mn1–Mn2", "distance_Å": 5.53, "neighbours": 4, "spins": "half opposed", "J_meV": -0.7}]}, "structure": {"cell": {"a": 11.384, "b": 6.247, "c": 5.221, "beta": 111.12}, "sites": [["Mn", "2a", 0, 0, 0], ["Mn", "4h", 0, 0.2667, 0.5], ["Pa", "4i", 0.2705, 0, 0.8209], ["O", "4i", 0.1157, 0, 0.4397], ["O", "4i", 0.3858, 0, 0.5927], ["O", "8j", 0.1284, 0.2287, 0.9213]], "relaxed_in": "r²SCAN+U (U = 1.7 eV on Mn)", "starting_structure": "a calculated one from the Alexandria database"}, "ground_state": {"method": "r²SCAN+U", "program": "dft", "energy_above_hull_meV_per_atom": 92, "magnetic_order": "antiferromagnetic"}, "notes_on_the_results": {"notes": ["In this calculation it is an insulator.", "All of one atom's couplings add up to: Mn1 +34.2, Mn2 +45.9 meV. In such a sum each counts as positive where it favours this order. The model fades them out between 7 and 14 Å, and each sum is of the faded ones, though the chief couplings are given whole. In the model, parallel spins lie 45 meV per spin above this order, with the structure held.", "This order isn't quite stable in the model, but cooling it in UppASD finds nothing that is lower by a thousandth of its energy.", "In one direction its order has next to no stiffness, since its layers or chains are hardly coupled or since couplings cancel, and a lone layer or chain of such spins never quite orders. So the Monte Carlo's figure is only an estimate: the temperature at which the order spreads across the finite sample that was simulated, or across one of its layers. Whether and where the real crystal orders would depend on its anisotropy and on quantum fluctuations, which are left out.", "The magnons are from linear spin-wave theory without anisotropy. The long waves' speed in the slowest direction couldn't be settled.", "The response is on a k-mesh of 72 points, with a smearing of 0.05 eV.", "For Cr, Mn, Fe and Ni, r²SCAN's couplings are usually too strong (judging by Alaei et al., arXiv:2504.15764). Classical spins order too low, which partly hides that in the temperature."]}, "run_times": {"this_property": ["r²SCAN single point (26 atoms, 60 k-points, spin-polarised, light settings): 20 s on 16 vCPUs (Intel Xeon).", "r²SCAN single point with exchange couplings (26 atoms, 72 k-points, spin-polarised): 9.6 min on 16 vCPUs (Intel Xeon).", "UppASD, classical Heisenberg Monte Carlo temperature scan with the model's ground state and spin waves (6 spins and 634 couplings per cell, supercells of some thousands of spins): 7.3 min on 2 vCPUs (AMD EPYC).", "Together these used 2.9 vCPU-hours."]}}